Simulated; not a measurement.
{"series": "Ions by the loss of NMe2 from MCl3(NMe2), in the gas", "what_changes": "the central atom, M", "about": "These values are gathered from the members' own records, and the series may have further members that aren't given here. A pair of members is compared in the methods that have both. The methods disagree on it if two put it in opposite orders, each by more than any stated margin, and it's otherwise too close to tell if one is within that margin. Signs are counted likewise. A percentage is null where the mean size is within the margin. Agreement between methods doesn't show that they're right.", "quantities": [{"quantity": "the threshold at 0 K of dissociative attachment, with the electron on what is lost, in eV", "methods_and_checks": ["A threshold is the least energy that an electron has to bring for the parts at rest, with no barrier or resonance calculated, and a negative one means that the step gives out energy. Single points in PySCF, in a triple-zeta basis with diffuse functions (quadruple zeta for CCSD(T)), on ωB97X-D3(BJ) structures, with a shared spin–orbit shift and, unless the value is vertical, zero-point energy. A member may never have been made. Each ion has the lowest form that any start reached. Other isomers weren't searched for, and may lie lower. Thresholds of attachment aren't checked against measurements."], "members": [{"member": "e⁻ + TiCl3(NMe2) → TiCl3 + NMe2⁻", "note": "ωB97M-V is 0.49 eV from CCSD(T) for this value, so the main value is unsure.", "ωB97M-V": 2.43, "PBE0-D3(BJ)": 2.59, "r²SCAN-D4": 2.78, "B2GP-PLYP-D3(BJ)": 2.92, "CCSD(T)": 2.92}, {"member": "e⁻ + ZrCl3(NMe2) → ZrCl3 + NMe2⁻", "ωB97M-V": 3.35, "PBE0-D3(BJ)": 3.37, "r²SCAN-D4": 3.29, "B2GP-PLYP-D3(BJ)": 3.54, "CCSD(T)": 3.48}, {"member": "e⁻ + HfCl3(NMe2) → HfCl3 + NMe2⁻", "ωB97M-V": 3.74, "PBE0-D3(BJ)": 3.7, "r²SCAN-D4": 3.62, "B2GP-PLYP-D3(BJ)": 3.87, "CCSD(T)": 3.76}, {"member": "e⁻ + VCl3(NMe2) → VCl3 + NMe2⁻", "note": "ωB97M-V is 0.45 eV from CCSD(T) for this value, so the main value is unsure. In the reference determinant of CCSD(T), VCl3(NMe2) is a mixture of spins (⟨S²⟩ is 1.02, against 0.75 for a pure doublet), which makes CCSD(T) and B2GP-PLYP-D3(BJ) less sure.", "ωB97M-V": 2.08, "PBE0-D3(BJ)": 2.27, "r²SCAN-D4": 2.54, "B2GP-PLYP-D3(BJ)": 1.82, "CCSD(T)": 2.52}, {"member": "e⁻ + TaCl3(NMe2) → TaCl3 + NMe2⁻", "note": "The methods disagree on the spin of TaCl3: the triplet is lower in PBE0-D3(BJ), by up to 0.03 eV. The relaxed TaCl3 is taken as the singlet in every method. In ωB97M-V, TaCl3 is a mixture of spins (⟨S²⟩ is 0.43, against 0.00 for a pure singlet), and no energy is corrected for that.", "ωB97M-V": 3.23, "PBE0-D3(BJ)": 3.39, "r²SCAN-D4": 3.28, "B2GP-PLYP-D3(BJ)": 3.49, "CCSD(T)": 3.31}, {"member": "e⁻ + MoCl3(NMe2) → MoCl3 + NMe2⁻", "ωB97M-V": 2.3, "PBE0-D3(BJ)": 2.4, "r²SCAN-D4": 2.46, "B2GP-PLYP-D3(BJ)": 2.62, "CCSD(T)": 2.47}, {"member": "e⁻ + SiCl3(NMe2) → SiCl3 + NMe2⁻", "ωB97M-V": 3.75, "PBE0-D3(BJ)": 3.54, "r²SCAN-D4": 3.37, "B2GP-PLYP-D3(BJ)": 3.7, "CCSD(T)": 3.74}, {"member": "e⁻ + GeCl3(NMe2) → GeCl3 + NMe2⁻", "ωB97M-V": 2.58, "PBE0-D3(BJ)": 2.51, "r²SCAN-D4": 2.35, "B2GP-PLYP-D3(BJ)": 2.69, "CCSD(T)": 2.74}, {"member": "e⁻ + SnCl3(NMe2) → SnCl3 + NMe2⁻", "ωB97M-V": 2.01, "PBE0-D3(BJ)": 1.93, "r²SCAN-D4": 1.77, "B2GP-PLYP-D3(BJ)": 2.07, "CCSD(T)": 2.13}], "agreement": {"margin": 0.05, "all methods": {"on_each_member's_sign": {"agree": 9, "disagree": 0}, "on_each_pair's_order": {"agree": 29, "disagree": 5, "too_close_to_tell": 2}}, "PBE0-D3(BJ) against ωB97M-V": {"on_each_member's_sign": {"agree": 9, "disagree": 0}, "on_each_pair's_order": {"agree": 33, "disagree": 1, "too_close_to_tell": 2}, "mean_difference": 0.0256, "mean_absolute_difference_as_percent_of_the_mean_size": 4.0, "mean_absolute_difference_in_changes_between_members_as_percent_of_their_mean_size": 19.7}, "r²SCAN-D4 against ωB97M-V": {"on_each_member's_sign": {"agree": 9, "disagree": 0}, "on_each_pair's_order": {"agree": 30, "disagree": 4, "too_close_to_tell": 2}, "mean_difference": -0.00111, "mean_absolute_difference_as_percent_of_the_mean_size": 8.0, "mean_absolute_difference_in_changes_between_members_as_percent_of_their_mean_size": 41.0}, "B2GP-PLYP-D3(BJ) against ωB97M-V": {"on_each_member's_sign": {"agree": 9, "disagree": 0}, "on_each_pair's_order": {"agree": 32, "disagree": 2, "too_close_to_tell": 2}, "mean_difference": 0.139, "mean_absolute_difference_as_percent_of_the_mean_size": 7.3, "mean_absolute_difference_in_changes_between_members_as_percent_of_their_mean_size": 30.9}, "CCSD(T) against ωB97M-V": {"on_each_member's_sign": {"agree": 9, "disagree": 0}, "on_each_pair's_order": {"agree": 33, "disagree": 1, "too_close_to_tell": 2}, "mean_difference": 0.178, "mean_absolute_difference_as_percent_of_the_mean_size": 6.4, "mean_absolute_difference_in_changes_between_members_as_percent_of_their_mean_size": 23.5}}}, {"quantity": "the threshold at 0 K of dissociative ionisation, in eV", "methods_and_checks": ["A threshold is the least energy that an electron has to bring for the parts at rest, with no barrier or resonance calculated, and a negative one means that the step gives out energy. Single points in PySCF, in a triple-zeta basis with diffuse functions (quadruple zeta for CCSD(T)), on ωB97X-D3(BJ) structures, with a shared spin–orbit shift and, unless the value is vertical, zero-point energy. A member may never have been made. Each ion has the lowest form that any start reached. Other isomers weren't searched for, and may lie lower. The check that follows covers only the members that are marked as within it. On 16 measured thresholds of dissociative ionisation (of halomethanes, three hydrides and three carbonyls), ωB97M-V is off by a mean of 0.25 eV (2.1%), which passes the limit of 3% that was set beforehand, as do its trends."], "members": [{"member": "e⁻ + TiCl3(NMe2) → TiCl3⁺ + NMe2 + 2 e⁻", "ωB97M-V": 12.07, "PBE0-D3(BJ)": 11.97, "r²SCAN-D4": 11.85, "B2GP-PLYP-D3(BJ)": 12.15, "CCSD(T)": 12.28}, {"member": "e⁻ + ZrCl3(NMe2) → ZrCl3⁺ + NMe2 + 2 e⁻", "ωB97M-V": 11.71, "PBE0-D3(BJ)": 11.58, "r²SCAN-D4": 11.46, "B2GP-PLYP-D3(BJ)": 11.83, "CCSD(T)": 11.87}, {"member": "e⁻ + HfCl3(NMe2) → HfCl3⁺ + NMe2 + 2 e⁻", "ωB97M-V": 11.99, "PBE0-D3(BJ)": 11.85, "r²SCAN-D4": 11.8, "B2GP-PLYP-D3(BJ)": 12.09, "CCSD(T)": 12.08}, {"member": "e⁻ + TaCl3(NMe2) → TaCl3⁺ + NMe2 + 2 e⁻", "ωB97M-V": 11.39, "PBE0-D3(BJ)": 11.31, "r²SCAN-D4": 11.16, "B2GP-PLYP-D3(BJ)": 11.45, "CCSD(T)": 11.41}, {"member": "e⁻ + MoCl3(NMe2) → MoCl3⁺ + NMe2 + 2 e⁻", "ωB97M-V": 11.87, "PBE0-D3(BJ)": 11.78, "r²SCAN-D4": 11.63, "B2GP-PLYP-D3(BJ)": 11.94, "CCSD(T)": 11.96}, {"member": "e⁻ + SiCl3(NMe2) → SiCl3⁺ + NMe2 + 2 e⁻", "ωB97M-V": 11.97, "PBE0-D3(BJ)": 11.89, "r²SCAN-D4": 11.75, "B2GP-PLYP-D3(BJ)": 11.99, "CCSD(T)": 12.08}, {"member": "e⁻ + GeCl3(NMe2) → GeCl3⁺ + NMe2 + 2 e⁻", "ωB97M-V": 11.53, "PBE0-D3(BJ)": 11.44, "r²SCAN-D4": 11.34, "B2GP-PLYP-D3(BJ)": 11.61, "CCSD(T)": 11.69}, {"member": "e⁻ + SnCl3(NMe2) → SnCl3⁺ + NMe2 + 2 e⁻", "ωB97M-V": 11.15, "PBE0-D3(BJ)": 11.02, "r²SCAN-D4": 10.95, "B2GP-PLYP-D3(BJ)": 11.21, "CCSD(T)": 11.29}], "agreement": {"margin": 0.05, "all methods": {"on_each_member's_sign": {"agree": 8, "disagree": 0}, "on_each_pair's_order": {"agree": 25, "disagree": 0, "too_close_to_tell": 3}}, "PBE0-D3(BJ) against ωB97M-V": {"on_each_member's_sign": {"agree": 8, "disagree": 0}, "on_each_pair's_order": {"agree": 27, "disagree": 0, "too_close_to_tell": 1}, "mean_difference": -0.105, "mean_absolute_difference_as_percent_of_the_mean_size": 0.9, "mean_absolute_difference_in_changes_between_members_as_percent_of_their_mean_size": 7.3}, "r²SCAN-D4 against ωB97M-V": {"on_each_member's_sign": {"agree": 8, "disagree": 0}, "on_each_pair's_order": {"agree": 26, "disagree": 0, "too_close_to_tell": 2}, "mean_difference": -0.218, "mean_absolute_difference_as_percent_of_the_mean_size": 1.9, "mean_absolute_difference_in_changes_between_members_as_percent_of_their_mean_size": 7.0}, "B2GP-PLYP-D3(BJ) against ωB97M-V": {"on_each_member's_sign": {"agree": 8, "disagree": 0}, "on_each_pair's_order": {"agree": 26, "disagree": 0, "too_close_to_tell": 2}, "mean_difference": 0.0737, "mean_absolute_difference_as_percent_of_the_mean_size": 0.6, "mean_absolute_difference_in_changes_between_members_as_percent_of_their_mean_size": 8.9}, "CCSD(T) against ωB97M-V": {"on_each_member's_sign": {"agree": 8, "disagree": 0}, "on_each_pair's_order": {"agree": 27, "disagree": 0, "too_close_to_tell": 1}, "mean_difference": 0.122, "mean_absolute_difference_as_percent_of_the_mean_size": 1.0, "mean_absolute_difference_in_changes_between_members_as_percent_of_their_mean_size": 17.6}}}, {"quantity": "the threshold at 0 K of dissociative attachment, with the electron on what remains, in eV", "methods_and_checks": ["A threshold is the least energy that an electron has to bring for the parts at rest, with no barrier or resonance calculated, and a negative one means that the step gives out energy. Single points in PySCF, in a triple-zeta basis with diffuse functions (quadruple zeta for CCSD(T)), on ωB97X-D3(BJ) structures, with a shared spin–orbit shift and, unless the value is vertical, zero-point energy. A member may never have been made. Each ion has the lowest form that any start reached. Other isomers weren't searched for, and may lie lower. Thresholds of attachment aren't checked against measurements."], "members": [{"member": "e⁻ + TiCl3(NMe2) → TiCl3⁻ + NMe2", "note": "ωB97M-V is 0.76 eV from CCSD(T) for this value, so the main value is unsure. CCSD(T) is unsure, since its triples move it by 0.99 eV for this value.", "ωB97M-V": 0.71, "PBE0-D3(BJ)": 0.96, "r²SCAN-D4": 1.34, "B2GP-PLYP-D3(BJ)": 1.39, "CCSD(T)": 1.47}, {"member": "e⁻ + ZrCl3(NMe2) → ZrCl3⁻ + NMe2", "note": "The methods disagree on the spin of ZrCl3⁻: the triplet is lower in PBE0-D3(BJ), by up to 0.02 eV. The relaxed ZrCl3⁻ is taken as the singlet in every method. In the reference determinant of B2GP-PLYP-D3(BJ), ZrCl3⁻ is a mixture of spins (⟨S²⟩ is 0.62, against 0.00 for a pure singlet), which makes B2GP-PLYP-D3(BJ) less sure.", "ωB97M-V": 2.4, "PBE0-D3(BJ)": 2.48, "r²SCAN-D4": 2.41, "B2GP-PLYP-D3(BJ)": 2.7, "CCSD(T)": 2.53}, {"member": "e⁻ + HfCl3(NMe2) → HfCl3⁻ + NMe2", "ωB97M-V": 2.87, "PBE0-D3(BJ)": 2.9, "r²SCAN-D4": 2.92, "B2GP-PLYP-D3(BJ)": 3.0, "CCSD(T)": 2.83}, {"member": "e⁻ + TaCl3(NMe2) → TaCl3⁻ + NMe2", "note": "The doublet of TaCl3⁻ lies too close to its quartet to be sure of its spin.", "ωB97M-V": 2.43, "PBE0-D3(BJ)": 2.38, "r²SCAN-D4": 2.39, "B2GP-PLYP-D3(BJ)": 2.71, "CCSD(T)": 2.52}, {"member": "e⁻ + MoCl3(NMe2) → MoCl3⁻ + NMe2", "note": "CCSD(T) is unsure, since its triples move it by 0.62 eV for this value.", "ωB97M-V": 0.25, "PBE0-D3(BJ)": 0.41, "r²SCAN-D4": 0.55, "B2GP-PLYP-D3(BJ)": 0.68, "CCSD(T)": 0.49}, {"member": "e⁻ + SiCl3(NMe2) → SiCl3⁻ + NMe2", "ωB97M-V": 1.19, "PBE0-D3(BJ)": 1.15, "r²SCAN-D4": 1.08, "B2GP-PLYP-D3(BJ)": 1.31, "CCSD(T)": 1.34}, {"member": "e⁻ + GeCl3(NMe2) → GeCl3⁻ + NMe2", "ωB97M-V": -0.83, "PBE0-D3(BJ)": -0.83, "r²SCAN-D4": -0.97, "B2GP-PLYP-D3(BJ)": -0.66, "CCSD(T)": -0.59}, {"member": "e⁻ + SnCl3(NMe2) → SnCl3⁻ + NMe2", "ωB97M-V": -1.61, "PBE0-D3(BJ)": -1.66, "r²SCAN-D4": -1.8, "B2GP-PLYP-D3(BJ)": -1.59, "CCSD(T)": -1.48}], "agreement": {"margin": 0.05, "all methods": {"on_each_member's_sign": {"agree": 8, "disagree": 0}, "on_each_pair's_order": {"agree": 26, "disagree": 1, "too_close_to_tell": 1}}, "PBE0-D3(BJ) against ωB97M-V": {"on_each_member's_sign": {"agree": 8, "disagree": 0}, "on_each_pair's_order": {"agree": 27, "disagree": 0, "too_close_to_tell": 1}, "mean_difference": 0.0475, "mean_absolute_difference_as_percent_of_the_mean_size": 5.4, "mean_absolute_difference_in_changes_between_members_as_percent_of_their_mean_size": 6.5}, "r²SCAN-D4 against ωB97M-V": {"on_each_member's_sign": {"agree": 8, "disagree": 0}, "on_each_pair's_order": {"agree": 26, "disagree": 1, "too_close_to_tell": 1}, "mean_difference": 0.0638, "mean_absolute_difference_as_percent_of_the_mean_size": 12.0, "mean_absolute_difference_in_changes_between_members_as_percent_of_their_mean_size": 15.5}, "B2GP-PLYP-D3(BJ) against ωB97M-V": {"on_each_member's_sign": {"agree": 8, "disagree": 0}, "on_each_pair's_order": {"agree": 26, "disagree": 1, "too_close_to_tell": 1}, "mean_difference": 0.266, "mean_absolute_difference_as_percent_of_the_mean_size": 17.3, "mean_absolute_difference_in_changes_between_members_as_percent_of_their_mean_size": 12.4}, "CCSD(T) against ωB97M-V": {"on_each_member's_sign": {"agree": 8, "disagree": 0}, "on_each_pair's_order": {"agree": 26, "disagree": 1, "too_close_to_tell": 1}, "mean_difference": 0.212, "mean_absolute_difference_as_percent_of_the_mean_size": 14.5, "mean_absolute_difference_in_changes_between_members_as_percent_of_their_mean_size": 12.3}}}]}